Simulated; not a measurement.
{"formula": "YbB6", "space_group": "Pm-3m", "property": "the elastic constants, and the bulk, shear and Young's moduli, in a hybrid", "method": {"name": "small strains in a hybrid, starting from the crystal as relaxed in r²SCANh", "program": "dft", "run_in": "r²SCANh", "as_run": ["The DFT code strained the relaxed crystal in r²SCANh. Its stresses are corrected for a coarse k-mesh by runs of r²SCAN. r²SCAN has next to no gap there, so that correction is rough. With unscreened exchange a metal's shear constants may be further off."], "in_general": "The crystal is strained slightly along each independent direction, in the hybrid that relaxed it and its own magnetic order. Each cell's atoms are relaxed on a coarse k-mesh, and r²SCAN's change of stress on a fine one corrects for that, except in a magnetic or correlated insulator, or where a strain nearly closes r²SCAN's gap. The moduli are Hill's means at 0 K. The DFT code relaxes the crystal and each strained cell's atoms, and gives the stresses. Our own scripts combine them and fit the constants."}, "caution": "Some of these results are doubtful; see the notes after them.", "values": {"bulk_modulus_in_GPa": 159, "shear_modulus_in_GPa": 94, "Young's_modulus_in_GPa": 236}, "structure": {"cell": {"a": 4.117}, "sites": [["Yb", "1a", 0, 0, 0], ["B", "6f", 0.2013, 0.5, 0.5]], "relaxed_in": "r²SCANh", "starting_structure": "a calculated one from the Materials Project"}, "notes_on_the_results": {"notes": ["The DFT code strained the relaxed crystal in r²SCANh. Its stresses are corrected for a coarse k-mesh by runs of r²SCAN. r²SCAN has next to no gap there, so that correction is rough. With unscreened exchange a metal's shear constants may be further off.", "Elastic constants in GPa (atoms relaxed under strains of about 2%): C₁₁ = 469, C₁₂ = 4.4, C₄₄ = 46.1.", "A polycrystal, by Hill's mean: bulk modulus 159 GPa, shear modulus 94.3 GPa, Young's modulus 236 GPa, Poisson's ratio 0.25. The crystal is so anisotropic that the mean is only a rough guide, since Reuss's and Voigt's bounds put the shear modulus between 67.9 and 121 GPa.", "With 500 k-points on the coarse mesh in place of 256, the bulk and shear moduli are 159 and 94.9 GPa, and single strains' stiffnesses move by up to 3%.", "Held at the hybrid's lattice and not its own, and with its atoms relaxed, r²SCAN gives a bulk modulus of 158 GPa and a shear modulus of 89.1 GPa."], "on_the_method": {"caveats": ["With 500 k-points on the coarse mesh in place of 256, the bulk and shear moduli are 159 and 94.9 GPa, and single strains' stiffnesses move by up to 3%."]}}, "run_times": {"this_calculation": ["r²SCAN relaxation in a fixed cell for the elastic constants, 3 runs (7 atoms, 17×17×17 k-mesh): from 16 s (4 steps) to 29 s (5 steps) on 16 vCPUs (AMD EPYC), summing to 73 s.", "r²SCANh relaxation in a fixed cell for the elastic constants, 2 runs (7 atoms, 256 k-points): 93 s (3 steps) and 99 s (4 steps) on 16 vCPUs (AMD EPYC).", "r²SCAN single point for the elastic constants, 4 runs (7 atoms): from 4 s (500 k-points) to 6 s (256 k-points) on 4 vCPUs, summing to 20 s.", "r²SCAN single point for the elastic constants, 2 runs (7 atoms, 17×17×17 k-mesh): 7 to 13 s each on 16 vCPUs (AMD EPYC).", "r²SCANh single point for the elastic constants, 2 runs (7 atoms, 500 k-points): 39 to 56 s each on 16 vCPUs.", "Together these used 1.7 vCPU-hours."]}}